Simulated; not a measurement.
{"formula": "CsIrPoO6", "space_group": "Imma", "property": "Mössbauer parameters", "of": {"nucleus": "193Ir"}, "method": {"name": "r²SCAN", "program": "dft", "known_error": "These runs use the DFT code's usual PAW data, as the ground state did."}, "notes": ["The hyperfine field rests on the calculated magnetic order, leaves out its orbital and dipolar parts, which can be as large, and isn't given as a value. It has hardly been tested at this nucleus, and may be several times off.", "Spin–orbit coupling is left out, which can move the gradients at and beside Ir and Po. In our tests it moved some heavy elements' by next to nothing, and Bi's in Bi₂Se₃ by over half.", "The gradients are those of the magnetic state, whose order, uneven filling of the orbitals or slight distortion can give a site a gradient or an asymmetry that the structure's symmetry forbids.", "The gradient at Ir depends on how its open d shell is filled, which spin–orbit coupling, left out here, can change. In our tests on four salts of Fe with nearly degenerate d orbitals, the splittings were mostly 1.6 to 3 times too large.", "The remaining notes are on the crystal's structure and ground state.", "Nearly all the compounds of Po from which the hull is built are copies of like elements' compounds, so a missing competing phase is likelier than usual.", "Without a U, r²SCAN can turn an insulating oxide or halide with moments into a metal.", "The magnetic orders were compared without spin–orbit coupling, which is strong on Ir, and can change which is lowest.", "r²SCAN can give a metal moments that are too large, or that the real one lacks, and can choose the wrong order."], "caution": "The crystal's structure or ground state is in some doubt; see the notes after the results.", "values": {"sites": {"Ir": {"isomer_shift_mm_per_s": 0.46, "quadrupole_splitting_mm_per_s": -1.15, "Vzz_1e21_V_per_m2": -6.91, "asymmetry": 0.71, "Vzz_axis": "at 54° to its shortest bond (to O)", "contact_hyperfine_field_T": null}}}, "structure": {"cell": {"a": 7.313, "b": 7.616, "c": 10.406}, "sites": [["Cs", "4e", 0, 0.25, 0.6092], ["Ir", "4c", 0.25, 0.25, 0.25], ["Po", "4a", 0, 0, 0], ["O", "4e", 0, 0.25, 0.2983], ["O", "4e", 0, 0.25, 0.9162], ["O", "16j", 0.217, 0.0666, 0.1238]], "relaxed_in": "r²SCAN", "starting_structure": "a guess, made by putting other elements into another crystal's structure, with its cell estimated from like compounds, by learned potentials and a fit to DFT's volumes"}, "ground_state": {"method": "r²SCAN", "program": "dft", "energy_above_hull_meV_per_atom": 40, "magnetic_order": "antiferromagnetic"}, "notes_on_the_results": {"notes": ["The parameters are for atoms at rest. Velocities are for the γ ray of 73 keV. The splitting has the sign of eQVzz, for the ground level's tabulated quadrupole moment Q of +751 mb (Stone, IAEA, INDC(NDS)-0833, 2021).", "At Ir the calculation gives a contact hyperfine field of size 57.3 T.", "By Löwdin's projections in the DFT code, Ir's d orbitals hold 6.61 electrons, and dxy + dx²−y² − (dxz + dyz)/2 − dz² is −0.13, with z along the axis of Vzz. These counts move charge from anions to cations, so they compare only between sites with like neighbours, and to about 0.03 electron. A positive imbalance makes Vzz more positive, but uneven p orbitals, which aren't counted, often outweigh it.", "The isomer shift is against Ir metal, from the density at the nucleus by a straight line that is fitted to the measured shifts of 7 sites. So few sites make the known error itself unsure, and five of them are complex ions, which we calculated in salts of our own choice.", "The remaining notes are on the crystal's structure and ground state.", "By the formula's charges, its Ir has four 5d electrons, and in an octahedron spin–orbit coupling usually leaves such an ion with no moment (J = 0). So the real crystal may well have no moments on Ir, and no order of them. In our tests K₂OsBr₆ and Ba₂YIrO₆ kept their moments even with the coupling, though both are really non-magnetic (Warzanowski et al., doi:10.1103/PhysRevB.108.125120, 2023; and Hammerath et al., arXiv:1707.06027, 2017)."]}, "run_times": {"this_property": ["r²SCAN single point with electric field gradients (36 atoms, 200 k-points, spin-polarised): 1.9 min on 16 vCPUs (Intel Xeon).", "r²SCAN single point with electric field gradients on a coarser k-mesh as a check (36 atoms, 96 k-points, spin-polarised): 76 s on 16 vCPUs (Intel Xeon).", "r²SCAN single point (36 atoms, 192 k-points, spin-polarised): 47 s on 16 vCPUs (AMD EPYC).", "Together these used 62 vCPU-minutes."]}}